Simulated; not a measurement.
{"formula": "TiGe2O6", "space_group": "C2/c", "property": "large polarons", "method": {"name": "r²SCAN, by Fröhlich's model and Feynman's solution of it, from the band masses, the Born charges and the vibrations at Γ", "program": "dft", "known_error": "In our tests on six simple semiconductors and halides, the electrons' coupling lay within 20% of the value that follows from measurements in five (listed by Devreese, arXiv:cond-mat/0004497) and was half of it in CuCl (whose measured phonon we took from memory), and holes, edges of d or f bands and compounds of Pb, Bi or Po weren't tested."}, "notes": ["Masses are in electron masses, at the polar phonons' energy from each band edge, and α is the Fröhlich coupling. The model leaves out short-range forces, which can trap a carrier whatever its α.", "Here k is in the reciprocal vectors of the cell that is given.", "The remaining notes are on the crystal's structure and ground state.", "In a wide-gap oxide of Ti, V, Nb, Ta, Mo or W, the gap in r²SCAN is typically 0 to 15% below the measured edge of absorption, by our tests."], "structure": {"cell": {"a": 9.968, "b": 8.89, "c": 5.554, "beta": 109.84}, "sites": [["Ti", "4e", 0, 0.1019, 0.25], ["Ge", "8f", 0.2049, 0.4139, 0.2571], ["O", "8f", 0.1075, 0.0681, 0.6252], ["O", "8f", 0.1346, 0.4768, 0.9442], ["O", "8f", 0.1418, 0.23, 0.2448]], "relaxed_in": "r²SCAN", "starting_structure": "a calculated one from the Alexandria database"}, "values": {"electron_frohlich_coupling": 3.64, "electron_polaron_binding_meV": 295, "electron_polaron_mass_m_e": null, "hole_frohlich_coupling": 4.48, "hole_polaron_binding_meV": 364, "hole_polaron_mass_m_e": 13, "mean_longitudinal_polar_phonon_meV": 77}, "ground_state": {"method": "r²SCAN", "program": "dft", "energy_above_hull_meV_per_atom": 51, "magnetic_order": "none"}, "notes_on_the_results": {"notes": ["ε∞ is 3.71 and ε₀ is 10.6, and 1/ε∞ − 1/ε₀, as a mean over directions, is 0.175. The longitudinal polar modes that screen most lie between 32 and 121 meV. One mean stands for them only roughly.", "Electrons, at a point near k = (0, 0.62, 0): the conductivity mass is 3.3, and α uses ⟨√m⟩² = 2.3. Summed over the polar modes, α is 3.64, and with a mean phonon of 77 meV the length √(ħ/2mω) is 4.6 Å. The polaron is bound by 295 meV, and its mass is 7.5. So heavy a carrier, with so short a length, may really be a small polaron, which this model doesn't describe. By another interpolation of the bands, summed over the whole zone with any other valleys, the conductivity mass is about 3.7 instead, so the polaron's mass counts as no value.", "Holes, at the zone-boundary point k = (1, 0, 0): the conductivity mass is 3.4, and α uses ⟨√m⟩² = 3.4. Summed over the polar modes, α is 4.48, and with a mean phonon of 76 meV the length √(ħ/2mω) is 3.8 Å. The polaron is bound by 364 meV, and its mass is 13. With the band's anisotropy, the coupling adds to the polaron's mass, to first order, as α = 5.34 would in a round band. By direction and band, the masses run from about 1.9 to 15 or more, so one mass stands for them only roughly. So heavy a carrier, with so short a length, may really be a small polaron, which this model doesn't describe. Many carriers would lie further from the edge than the band was followed, so the conductivity mass and the polaron's mass are rough. The band is no ellipsoid, and by a rough estimate its warping could change the polaron's mass by a tenth to a fifth.", "Each band within 0.12 eV of an edge is calculated out to 0.4 Å⁻¹ from it, and interpolated smoothly between the calculated directions. The conductivity mass is from the carriers' mean squared speed in those bands, by Boltzmann's weights. Their kT is set to two fifths of the phonons' energy, so that a parabolic band's current would be carried at that energy.", "For the coupling and the range of masses, a band is taken as a parabola in each direction, which understates α and the polaron's mass where it flattens further out. Where it doesn't reach the phonons' energy, the parabola is fitted where it comes nearest to that, and is rough. In the coupling, a split-off band counts by its Boltzmann factor at 300 K, or is left out if it's over 0.04 eV away and flat in some direction. A polaron's mass is the conductivity mass times the factor that Feynman's whole solution gives for the ellipsoid that best fits its band."]}, "run_times": {"this_property": ["r²SCAN DFPT Γ-point phonons, permittivity and Born charges with their ground state (18 atoms, 36 k-points, further k-points of its own for the field's response): 34 s on 16 vCPUs (AMD EPYC).", "r²SCAN single point with band energies, 2 runs (18 atoms, 36 k-points): 9 s (bands at 197 k-points) and 10 s (bands at 105 k-points) on 16 vCPUs (AMD EPYC).", "r²SCAN single point with band energies, 2 runs (18 atoms, 36 k-points): 7 s (bands at 1 k-point) and 8 s (bands at 7 k-points) on 4 vCPUs (AMD EPYC).", "Together these used 15 vCPU-minutes."]}}